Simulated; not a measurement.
{"formula": "Mg8Ga2Ge", "space_group": "C2/m", "property": "optical response and colour of a metal", "method": {"name": "r²SCAN", "program": "dft", "known_error": "In our tests on 21 metals, its reflectance near 633 nm missed the measured one by 4 percentage points in the median, but by 19 to 28 in copper, TiN and AuAl₂, and in an earlier test by 38 in VN."}, "notes": ["The spectrum is that of independent particles, without local fields or spin–orbit coupling. The free electrons' damping isn't calculated, but taken as 0.1 eV. The transitions between bands are smeared by 0.1 eV, and their lifetimes, which would smooth peaks and dips, are left out.", "A reflectance is a flat surface's at normal incidence, and the colour is that of its mirror reflection in daylight. They and ε are means over polarisations. The film is free-standing and has that mean ε, and the sunlight is AM1.5G. The sphere is far smaller than the wavelength, and a value for a range is a mean over photon energy.", "The lowest plasmon is taken as the first energy at which ε₁ rises through zero with an ε₂ under 2, or under 5 if that zero is sharp. The strongest peak of energy loss can lie far higher. Over 8 eV ε₁ often grazes zero, so the plasmon can be many eV wide, and another zero could have counted. Its energy hasn't been tested against measurement."], "values": {"unscreened_plasma_energy_of_free_electrons_eV": 4.51, "least_unscreened_plasma_energy_over_polarisations_eV": 4.23, "polarisation_of_plasmon_and_onset": "in the direction in which the crystal conducts best", "lowest_plasmon_eV": 12.46, "interband_onset_eV": null, "reflectance_percent": {"450 nm": 72, "550 nm": 70, "633 nm": 69, "650 nm": 69}, "permittivity_at_633_nm": {"ε1": -10, "ε2": 36}, "interband_ε2": {"0.5 eV": 49, "0.75 eV": 42, "1 eV": 38, "1.25 eV": 38, "1.5 eV": 42, "2 eV": 35, "3 eV": 14, "5 eV": 2.4}, "plasmonic_quality_−ε1/ε2_at_633_nm": 0.28, "colour_CIELAB": {"L*": 87, "a*": 0, "b*": -2, "C*": 2}, "sunlight_absorbed_by_an_opaque_piece_percent": 32, "daylight_through_a_10_nm_film_percent": 12, "width_of_hyperbolic_range_eV": 0.0, "absorption_of_a_small_sphere_in_water_um2_per_um3": {"400 to 700 nm": 8.8, "700 to 1350 nm": 3.2}, "mean_interband_ε2_from_800_to_2500_nm": 40}, "structure": {"cell": {"a": 17.419, "b": 4.472, "c": 6.165, "beta": 106.94}, "sites": [["Mg", "4i", 0.0947, 0, 0.4492], ["Mg", "4i", 0.1604, 0, 0.9742], ["Mg", "4i", 0.2788, 0, 0.6825], ["Mg", "4i", 0.4706, 0, 0.2271], ["Ga", "4i", 0.3215, 0, 0.29], ["Ge", "2a", 0, 0, 0]], "relaxed_in": "r²SCAN", "starting_structure": "a calculated one from the Alexandria database"}, "ground_state": {"method": "r²SCAN", "program": "dft", "energy_above_hull_meV_per_atom": 70, "magnetic_order": "none"}, "notes_on_the_results": {"notes": ["The free electrons' plasma energy is 4.51 eV (4.9 nearly perpendicular to the ab plane, 4.4 at 7° from a and 4.2 along b). The plasmon is given for light polarised in the direction in which the crystal conducts best. That polarisation's ε₁ first rises through zero at 1.11 eV, but with an ε₂ of 42 that is too damped to count as a plasmon. The lowest zero that is sharp, or has little loss, is the plasmon at 12.46 eV.", "For light polarised in the direction in which the crystal conducts best, the ε₂ of the transitions between bands is already over 1 at 0.3 eV, the lowest energy that is looked at, so no onset is given. A clear window, in which it stays under 1 just above the plasmon, is looked for only where the plasmon lies under 5 eV.", "At 633 nm, by axis, ε is −21 + 30i nearly perpendicular to the ab plane, −14 + 38i at 7° from a and 4.0 + 41i along b. Depending on the polarisation, the reflectance runs from 63 to 73%, a contrast of 10 points.", "The absorption of a small sphere of it in water has no strong, clear peak between 0.5 and 5 eV, but rises to 110 μm² per μm³ by 5 eV. The sphere's plasmon needs ε₁ near −3.5 and a small ε₂.", "From 0.87 eV to 2.05 eV, ε₁ is negative for one polarisation and positive for another. But to count as hyperbolic it has to be larger in size than ε₂ in both, and no such range is 0.05 eV wide. Within that stretch it comes nearest at 1.59 eV, where ε is −21 + 44i at 49° from a and 18 + 36i along b."]}, "run_times": {"this_property": ["r²SCAN single point with independent-particle optics (11 atoms, 280 k-points, 140-point k-mesh for the optics, 128 bands, k·p interpolation between the k-points): 38 s on 16 vCPUs (AMD EPYC)."]}}